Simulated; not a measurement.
{"formula": "Zr3TiS8", "space_group": "R-3m", "property": "band gap", "method": {"name": "HSE06, without phonons or spin–orbit coupling, but for the values that name the coupling", "program": "dft", "known_error": "In our tests on 150 semiconductors to which it gave 1 to 4 eV, HSE06 missed the measured gap by 0.3 eV on average, and was up to about 1 eV too narrow in ionic ones."}, "notes": ["HSE06's band edges were sought on its k-mesh, at points where the ground state's bands lie at or near their edges, and where its own levels pointed to a narrower gap. So a place that symmetry doesn't fix is usually taken from those bands, and is only rough.", "Coordinates of k are in the reciprocal axes of the conventional cell."], "values": {"band_gap_eV": 1.3, "gap_type": "indirect, but nearly direct", "valence_top_at": "near k = (0.14, 0.12, 0)", "conduction_bottom_at": "Γ", "least_direct_gap_eV": 1.32, "least_direct_gap_at": "Γ", "band_gap_with_spin_orbit_eV": 1.29}, "structure": {"cell": {"a": 7.235, "c": 17.923}, "sites": [["Zr", "9d", 0.5, 0, 0.5], ["Ti", "3b", 0, 0, 0.5], ["S", "6c", 0, 0, 0.2482], ["S", "18h", 0.16, 0.84, 0.5792]], "relaxed_in": "r²SCAN+rVV10", "starting_structure": "a calculated one from the Alexandria database"}, "ground_state": {"method": "r²SCAN+rVV10", "program": "dft", "energy_above_hull_meV_per_atom": 26, "band_gap_eV": 0.76, "magnetic_order": "none"}, "notes_on_the_results": {"notes": ["At their nearest, the two edges' k-points lie 0.23 Å⁻¹ apart.", "The gap with spin–orbit coupling is HSE06's, less the 0.01 eV that the coupling takes from the gap in r²SCAN on this structure.", "The remaining notes are on the crystal's structure and ground state.", "The crystal's relaxation began in space group C2/m with 12 atoms in the primitive cell, and ended within 0.03 Å of the higher symmetry of space group R-3m."]}, "run_times": {"this_property": ["HSE06 single point with band energies (12 atoms, 60 k-points, bands at 6 k-points): 38 s on 16 vCPUs (AMD EPYC).", "r²SCAN single point, 2 runs (12 atoms): 12 s (48 k-points) and 15 s (5×5×5 k-mesh) on 4 vCPUs (AMD EPYC).", "r²SCAN single point with band energies, 4 runs (12 atoms, 100 k-points): from 6 s (bands at 38 k-points) to 13 s (bands at 146 k-points) on 16 vCPUs (AMD EPYC), summing to 34 s.", "r²SCAN+SOC single point with band energies (12 atoms, 60 k-points, with a search for the band edges over many further k-points): 17 s on 16 vCPUs (AMD EPYC).", "Together these used 26 vCPU-minutes.", "Of these, the runs added for a study of the band edges with spin–orbit coupling (methods run: r²SCAN, r²SCAN+SOC) used 15 vCPU-minutes.", "A calculation may also rest on runs that weren't added for it."]}}